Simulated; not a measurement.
{"formula": "MnIr3Ga2", "space_group": "Cmmm", "property": "orbital make-up of the electronic states", "method": {"name": "r²SCAN, with Löwdin's projections of the states", "program": "our DFT code", "known_error": "In our tests on 61 crystals, our DFT code and VASP agreed within 0.05 eV on a centre and 1 point on a share nine times in ten, but another choice of orbitals often changes a share by 10 to 60% of itself, and typically moves a centre by 0.1 eV, or by 0.3 for an early metal's d and 0.7 for a metal's p."}, "notes": ["Our DFT code projects the states on free atoms' orbitals, made orthogonal by Löwdin's method, and our own script averages over energy, so counts and shares are approximate.", "A shell's centre is the mean energy of the middle 80% of its filled states, over all its element's atoms, and its marks are the means around their 10% and 90% points. Its count includes its share of the bonds, so a formally empty shell has one too.", "Energies are from the Fermi level, and states are counted down to −12 eV, or −17 for Ga 4s and Ga 4p. A shell may have gaps between its marks, so its centre is a mean and needn't be a level. Weight in a distant band can pull a mark far out, and the centre too.", "Densities of states are of both spins, and are converged to about 5%, except beside narrow peaks and in dips. Those at the Fermi level are averaged over about 0.1 eV, so beside a steep edge they take in its tail.", "The rest of the states lies in shells that aren't named, such as most elements' outer s, or in no orbital, as between the atoms. Most metals' empty p shells aren't projected on, so their neighbours' counts and shares take in part of that weight.", "These states are calculated without spin–orbit coupling, which would split Ir 5d.", "The remaining notes are on the crystal's structure and ground state.", "r²SCAN can give a metal moments that are too large, or that the real one lacks, and can choose the wrong order."], "values": {"filled_shells": {"Mn 3d": {"electrons_per_atom": 5.5, "centre_eV": -3.1, "lower_mark_eV": -5.3, "upper_mark_eV": -1.1}, "Ir 5d": {"electrons_per_atom": 8.1, "centre_eV": -3.4, "lower_mark_eV": -6.0, "upper_mark_eV": -1.3}, "Ga 4s": {"electrons_per_atom": 1.0, "centre_eV": -8.46, "lower_mark_eV": -11.0, "upper_mark_eV": -4.4}, "Ga 4p": {"electrons_per_atom": 2.3, "centre_eV": -5.17, "lower_mark_eV": -9.1, "upper_mark_eV": -1.9}}, "states_at_the_fermi_level_per_eV_per_atom": 0.24, "mean_states_per_eV_per_atom_in_ranges_from_the_fermi_level": {"−1.5 to 0 eV": 0.45, "−0.3 to 0 eV": 0.26, "0 to 0.3 eV": 0.25, "0 to 1.5 eV": 0.46}, "shares_at_the_fermi_level_percent": {"Ir 5d": 67, "Mn 3d": 15, "Ga 4p": 10, "Ga 4s": 1, "the rest": 7}, "states_at_the_fermi_level_per_eV_per_atom_of_its_element": {"Mn 3d": 0.21, "Ir 5d": 0.32, "Ga 4s": 0.008, "Ga 4p": 0.072}}, "structure": {"cell": {"a": 4.281, "b": 12.855, "c": 6.055}, "sites": [["Mn", "4i", 0, 0.1685, 0], ["Ir", "4k", 0, 0, 0.2533], ["Ir", "8n", 0, 0.3357, 0.2556], ["Ga", "2b", 0.5, 0, 0], ["Ga", "2c", 0.5, 0, 0.5], ["Ga", "4j", 0, 0.1676, 0.5]], "relaxed_in": "r²SCAN", "starting_structure": "a calculated one from the Alexandria database"}, "ground_state": {"method": "r²SCAN", "program": "our DFT code", "energy_above_hull_meV_per_atom": 6, "magnetic_order": "antiferromagnetic"}, "notes_on_the_results": {"notes": ["Within 1.5 eV of the Fermi level the density of states, per eV and atom and averaged over about 0.1 eV, is highest (0.77) at +0.90 eV. Within 1.5 eV of the Fermi level it is lowest (0.21) at +0.40 eV."]}, "run_times": {"this_property": ["Our DFT code, r²SCAN single point with density of states (24 atoms, 9×9×9 k-mesh, 16×16×16 k-mesh for the density of states, spin-polarised): 6.9 min on 16 vCPUs (AMD EPYC)."]}}